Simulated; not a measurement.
{"subject": "Diffusion of one Ge adatom on Ir(111)", "series": ["Adatoms on Ir(111), in which the adatom changes", "Ge adatoms on metals' close-packed faces, in which the substrate's metal changes"], "substrate": "The cell has Ir₆₄ and one adatom, in 10.84 × 10.84 Å at 60°, and is 22.1 Å high. It was cut from the fcc crystal (a = 3.834 Å in r²SCAN+rVV10), with close-packed rows along x, and its lowest 32 atoms are held. The clean slab was relaxed in each semilocal method, also from one random shake, which found nothing lower by over 0.02 eV. No other reconstruction was tried, whatever the real face does.", "method": {"r²SCAN+rVV10": "Plane-wave PAW in the DFT code, with a cutoff of 570 eV (the middle of a smooth one), 3 × 3 k-points centred on Γ, Gaussian smearing of 0.15 eV extrapolated to zero, and a dipole correction. Sites and saddles were run without spin, unless a test of each found a lower magnetic state. Each site and saddle is converged to 0.03 eV/Å on DFT's own forces, and each saddle's DFT curvature along its path is negative or nearly zero, unless a doubt says otherwise. Forces had an SCF tolerance of 1e-6 eV an atom, which is looser than the default. Each energy had the default, and the program's search for lower electronic states.", "PBEsol": "Converged in the same way at its own lattice constant (-0.1%), with a cutoff of 420 eV. Its points began at r²SCAN+rVV10's, and it had no search of its own for other sites or paths.", "RPBE": "Converged in the same way at its own lattice constant (+1.4%), with a cutoff of 420 eV. Its points began at r²SCAN+rVV10's, and it had no search of its own for other sites or paths.", "search": "The learned potential PET-MAD-S v1.6.0 and then PET-OMAD-S v1.0.0, corrected to this case's 11 r²SCAN+rVV10 points, proposed the structures. From 6 unlike places it found 2 sites and traced 1 path between sites, and 4 exchanges with one surface atom, of which DFT followed the lowest if it came within about 0.6 eV of the hops. Every energy here is DFT's, but which sites a saddle joins, and the stability of each point in other directions, rest on that corrected potential. An exchange that DFT didn't follow can still end far below the adatom's lowest site.", "left_out": "The energies have no zero-point or thermal part, and no spin–orbit coupling. The cell is neutral, and the surface has no defects but those named."}, "known_errors": ["Against 87 measured barriers on flat faces, mostly of metals, r²SCAN+rVV10's median error is 26% (0.08 eV), more often too high than too low, which misses our mark of 20%. Between cases that share an adatom or a substrate and differ by over 0.1 eV, it has the right order in 169 of 186 pairs, with a mean error of 47% of the mean difference. The measurements have errors too, and those of different laboratories sometimes differ severalfold. On the 67 that all three have, the median errors are 25% in r²SCAN+rVV10, 26% in PBEsol and 19% in RPBE.", "Against 26 measured adsorption energies of metal atoms, nearly all on metals, r²SCAN+rVV10's median error is 26% (0.53 eV; always guessing the measured median gives 15%), and it binds too strongly in 21. That misses our mark of 10%.", "A harder search from other starts, begun on another potential, was made for 24 random cases of this sort. It changed none of 31 barriers by over 0.03 eV, and 2 more had a value in only one of the searches. Rearranged structures are only met by chance, and it met one over 0.1 eV below the usual search's lowest in 1 of those cases. In one its lowest site was 1.6 eV (20%) higher.", "In 15 random cases on flat metals, two more layers with a finer k-mesh and more vacuum changed barriers by a mean of 0.01 eV (2% of their mean size) and at most 0.03 eV, and adsorption energies by a mean of 0.04 eV (1% or less of their mean size) and at most 0.14 eV. In 1 case the larger cell gave no barrier. In one more the two cells' lowest sites were unlike structures, 2.8 eV apart.", "In 11 random cases on flat metals, a wider cell changed barriers by a mean of 0.01 eV (3% of their mean size) and at most 0.07 eV, and adsorption energies by a mean of 0.04 eV (1% of their mean size) and at most 0.11 eV. In one more the two cells' lowest sites were unlike structures, 1.1 eV apart."], "meanings": "An adsorption energy is from the clean slab and the free atom, and is negative where the atom binds. A barrier for hopping is the highest saddle on the lowest route that was found from the adatom's lowest site to a copy of it, less that site's energy. A structure counts as rearranged, and not as a site, if an atom of the slab has left its place, or if the adatom lies over 2 Å below where it would touch the slab from above (by covalent radii).", "energies_eV": {"barrier for hopping, in the easiest direction": {"r²SCAN+rVV10": 0.207, "PBEsol": 0.196, "RPBE": 0.166}, "adsorption energy": {"r²SCAN+rVV10": -5.369, "PBEsol": -5.442, "RPBE": -4.532}}, "agreement_between_methods": ["The barrier for hopping spans 0.041 eV among these 3 methods, or 22% of their mean size.", "The adsorption energy spans 0.910 eV among these 3 methods, or 18% of their mean size.", "They agree on the sign of each energy that more than one of them gives."], "rates_per_second": {"about": "At 25, 100, 250 and 400 °C, for crossing one copy of that saddle from the site that its barrier counts from, by transition-state theory with no tunnelling or recrossing. Every method takes r²SCAN+rVV10's prefactors, which treat the adatom alone, on a held slab, as a quantum harmonic oscillator. The prefactors haven't been checked against measurements, and an error of 0.1 eV in a barrier changes a rate 49-fold at 25 °C and 5.6-fold at 400 °C.", "hopping, in the easiest direction": {"prefactor": "2.4e12, 2.4e12, 2.4e12, 2.4e12 (from vibrations of 3.2, 3.3 and 6.4 THz at the site, and 4.1 and 6.7 THz across the saddle)", "note": "The barrier is under 3 kT from 400 °C in RPBE. The motion is then no longer by separate hops, and the rate is only a scale.", "r²SCAN+rVV10": "7.7e8, 3.9e9, 2.5e10, 6.8e10", "PBEsol": "1.2e9, 5.5e9, 3.1e10, 8.3e10", "RPBE": "3.8e9, 1.4e10, 6.1e10, 1.4e11", "fastest_over_slowest": "4.9, 3.6, 2.5, 2"}}, "routes_in_r²SCAN+rVV10": {"barrier for hopping, in the easiest direction": "Routes of this height span the whole plane. On the corrected potential one of them has 2 moves, of 1.6 and 1.6 Å, and advances by (1.4, -2.3) Å."}, "sites_and_saddles_in_r²SCAN+rVV10": {"lowest site": {"place": "an hcp hollow (above an atom of the second layer)", "nearest_neighbours_A": "3 Ir at 2.47", "height_over_the_clean_slab's_outermost_atom_A": 1.91, "most_displaced_atom_of_the_slab": "Ir, by 0.09 Å", "adatom's_Bader_charge_e": 0.51, "adatom's_Hirshfeld_moment_muB": 0.0, "change_in_the_work_function_eV": -0.18, "atoms_around_the_adatom_A": "Ge 0.00 0.00 0.00; Ir -1.42 0.82 -1.85; Ir 1.42 0.82 -1.85; Ir 0.00 -1.64 -1.85; Ir 0.00 3.15 -1.91; Ir -2.73 -1.58 -1.91; Ir 2.73 -1.58 -1.91; Ir 0.00 0.00 -4.07"}, "saddle of the hop": {"energy_over_the_lowest_site_eV": 0.207, "place": "a bridge", "nearest_neighbours_A": "2 Ir at 2.41", "height_over_the_clean_slab's_outermost_atom_A": 2.0, "most_displaced_atom_of_the_slab": "Ir, by 0.09 Å", "adatom's_Bader_charge_e": 0.52, "adatom's_Hirshfeld_moment_muB": 0.0, "change_in_the_work_function_eV": -0.22, "adatom's_rough_share_of_the_motion_along_the_path": 0.97, "atoms_around_the_adatom_A": "Ge 0.00 0.00 0.00; Ir 0.71 -1.23 -1.95; Ir -0.71 1.23 -1.95; Ir -2.03 -1.17 -1.98; Ir 2.06 1.19 -1.97; Ir -3.40 1.19 -2.00; Ir -0.67 -3.54 -2.00; Ir 0.69 3.54 -2.01; Ir 3.41 -1.17 -2.01"}, "other site 1": {"energy_over_the_lowest_site_eV": 0.015, "place": "an fcc hollow (above no atom of the second layer)", "nearest_neighbours_A": "3 Ir at 2.48", "height_over_the_clean_slab's_outermost_atom_A": 1.97, "most_displaced_atom_of_the_slab": "Ir, by 0.07 Å", "adatom's_Bader_charge_e": 0.51, "adatom's_Hirshfeld_moment_muB": 0.0, "change_in_the_work_function_eV": -0.16, "atoms_around_the_adatom_A": "Ge 0.00 0.00 0.00; Ir 1.38 -0.80 -1.90; Ir 0.00 1.59 -1.90; Ir -1.38 -0.80 -1.90; Ir 2.74 1.58 -1.96; Ir -2.74 1.58 -1.96; Ir 0.00 -3.16 -1.96"}}, "clean_surface": {"work_function_eV": {"r²SCAN+rVV10": 5.57, "PBEsol": 5.57, "RPBE": 5.31}, "top_layer's_d_band_centre_from_the_Fermi_level_eV": {"r²SCAN+rVV10": {"Ir": -2.32}}}, "free_atom": {"moment_muB": {"r²SCAN+rVV10": 2.0, "PBEsol": 2.0, "RPBE": 2.0}}, "run_times": ["r²SCAN+rVV10 relaxation of a bulk metal in the DFT code (1 atoms): 12 s on 8 vCPUs (AMD EPYC).", "r²SCAN+rVV10 relaxation of a clean slab (64 atoms): 551 s on 16 vCPUs (AMD EPYC).", "search for sites and paths on the learned potential PET-MAD-S v1.6.0 (65 atoms): 167 s on 8 vCPUs (AMD EPYC).", "r²SCAN+rVV10 single points that steer the search in the DFT code (65 atoms): 259 s on 16 vCPUs (AMD EPYC).", "search for sites and paths on the learned potential PET-OMAD-S v1.0.0, corrected to the DFT points so far, 2 runs (65 atoms): 94 to 118 s each on 8 vCPUs (AMD EPYC).", "r²SCAN+rVV10 points that settle a minimum, and its search for lower states, in the DFT code, 2 runs (65 atoms): 1,027 to 1,356 s each on 16 vCPUs (Intel Xeon).", "r²SCAN+rVV10 points that settle a saddle, and its search for lower states, in the DFT code (65 atoms): 2,111 s on 16 vCPUs (Intel Xeon).", "r²SCAN+rVV10 single point of a clean slab, with the search for lower states, in the DFT code (64 atoms): 474 s on 16 vCPUs (AMD EPYC).", "r²SCAN+rVV10 states of a free atom in the DFT code (1 atoms): 449 s on 8 vCPUs (Intel Xeon).", "r²SCAN+rVV10 single points for the adatom's vibrations in the DFT code, 2 runs (65 atoms): 262 to 577 s each on 16 vCPUs (AMD EPYC, AMD EPYC 9755).", "PBEsol relaxation of a bulk metal in the DFT code (1 atoms): 8 s on 8 vCPUs (AMD EPYC).", "PBEsol relaxation of a clean slab, 2 runs (64 atoms): 17 to 185 s each on 16 vCPUs (AMD EPYC).", "PBEsol single point of a clean slab, with the search for lower states, in the DFT code (64 atoms): 175 s on 16 vCPUs (AMD EPYC).", "PBEsol states of a free atom in the DFT code (1 atoms): 44 s on 8 vCPUs (Intel Xeon).", "PBEsol points that settle a minimum, and its search for lower states, in the DFT code, 2 runs (65 atoms): 254 to 268 s each on 16 vCPUs (AMD EPYC, Intel Xeon).", "PBEsol points that settle a saddle, and its search for lower states, in the DFT code (65 atoms): 691 s on 16 vCPUs (Intel Xeon).", "RPBE relaxation of a bulk metal in the DFT code (1 atoms): 9 s on 8 vCPUs (AMD EPYC).", "RPBE relaxation of a clean slab, 2 runs (64 atoms): 16 to 190 s each on 16 vCPUs (AMD EPYC).", "RPBE single point of a clean slab, with the search for lower states, in the DFT code (64 atoms): 210 s on 16 vCPUs (AMD EPYC).", "RPBE states of a free atom in the DFT code (1 atoms): 73 s on 8 vCPUs (AMD EPYC 9755).", "RPBE points that settle a minimum, and its search for lower states, in the DFT code, 2 runs (65 atoms): 205 to 526 s each on 16 vCPUs (AMD EPYC, Intel Xeon).", "RPBE points that settle a saddle, and its search for lower states, in the DFT code (65 atoms): 246 s on 16 vCPUs (AMD EPYC)."]}